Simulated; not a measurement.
{"formula": "Ga2TeSe4", "space_group": "I4/m", "property": "point defect", "of": {"defect": "interstitial H"}, "method": {"name": "HSE06 supercell at one k-point, with the atoms held where r²SCAN+rVV10 left them after a search in PBEsol, and corrected for its size", "program": "VASP 6.6.1, with our DFT code for the band gap and the permittivities, and pydefect 0.10.1 for the correction"}, "notes": ["Charges from +1 to −1 were calculated, in a supercell of 56 atoms whose images lie 12.4 Å apart. There, at one mean-value k-point, away from Γ, VASP relaxed eleven defect structures with PBEsol, and then, with r²SCAN+rVV10, the best at each charge that the defect held. A relaxation stops, often at its first step in the second functional, once it is predicted to gain under 4 meV more in the first or 8 meV in the second, and that gain is counted. One that runs out of steps may have up to 50 meV left. The size correction (after Kumagai and Oba) uses a static permittivity of 10 to 23 by axis.", "VASP then ran HSE06 on three of the defect's structures and on the perfect cell, with the atoms held. Those are the states that were stable in r²SCAN or might become so, and the hybrid hasn't tested any other charge. The valence-band top is the perfect cell's highest level, moved by r²SCAN's step from its k-point to the true top, and the gap of 2.2 eV is HSE06's by our DFT code. These values leave out spin–orbit coupling, which hardly changes the ground state's gap.", "Only its likeliest places were calculated, so a lower one may have been missed. Only the nearest neighbours are listed, so longer bonds may be left out.", "The remaining notes are on the crystal's structure and ground state.", "The gap in r²SCAN+rVV10 is typically 20 to 30% too narrow, by our tests."], "structure": {"cell": {"a": 7.509, "c": 6.402}, "sites": [["Ga", "4d", 0, 0.5, 0.25], ["Te", "2a", 0, 0, 0], ["Se", "8h", 0.1769, 0.3329, 0]], "relaxed_in": "r²SCAN+rVV10", "starting_structure": "a calculated one, made by putting other elements into a structure from the Materials Project or the Crystallography Open Database and relaxing it with the learned potential PET-OMat"}, "values": {"host_band_gap_eV": 2.2, "stable_charges": [1, -1], "further_charges_may_be_stable": true, "transition_levels": [{"charges": "+1/-1", "above_valence_band_eV": 1.44, "below_conduction_band_eV": 0.76}]}, "ground_state": {"method": "r²SCAN+rVV10", "program": "our DFT code", "energy_above_hull_meV_per_atom": 0, "magnetic_order": "none"}, "notes_on_the_results": {"notes": ["As the Fermi level rises through the gap, the defect's charge goes from +1 to −1. (+1/−1) lies 1.44 eV above the valence-band top and 0.76 eV below the conduction-band bottom. It takes more than one electron at once, but there the charge 0 lies 0.02 eV higher, so near that a negative U isn't shown.", "Counting from the valence-band top, the study from r²SCAN+rVV10's energies, in the same gap, has (+1/0) at 1.34 eV; (0/−1) at 1.40 eV.", "At a charge of +1, it has 1 Te at 1.69 Å. At a charge of −1, it has 1 Te at 1.72 Å and 1 Se at 2.03 Å."], "on_the_method": {"known_error": "This sort of defect wasn't checked systematically, but donors' levels deeper than 0.1 eV were 0.3 eV from measured ones on average, and anion vacancies' 0.5 eV."}}, "run_times": {"this_property": ["Our DFT code, r²SCAN single point, 2 runs (7 atoms): 6 s (45 k-points) and 11 s (6×6×6 k-mesh) on 4 vCPUs (AMD EPYC).", "Our DFT code, r²SCAN single point with band energies, 3 runs (7 atoms, 45 k-points): from 6 s to 9 s (both of those: bands at 45 k-points) on 4 vCPUs (AMD EPYC), summing to 24 s.", "Our DFT code, HSE06 single point with band energies (7 atoms, 45 k-points, bands at 8 k-points): 3.1 min on 16 vCPUs (Intel Xeon).", "Our DFT code, r²SCAN single point with band energies (7 atoms, 108 k-points, bands at 4 k-points): 7 s on 4 vCPUs (Intel Xeon).", "Our DFT code, r²SCAN DFPT Γ-point phonons, permittivity and Born charges with their ground state (7 atoms, 96 k-points, further k-points of its own for the field's response): 39 s on 16 vCPUs (Intel Xeon).", "pydefect, finite-size charge corrections, 13 runs: 2 to 3 s each on 4 vCPUs (AMD EPYC), summing to 35 s.", "Its runs, timed or not, include those on the perfect crystal, and the semilocal search for the defect's structures."]}}